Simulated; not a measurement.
{"formula": "Cs2SnS3", "space_group": "C2/m", "property": "phonon spectrum", "method": {"name": "harmonic phonons by finite displacements in r²SCAN+rVV10", "program": "The DFT code for the forces and phonopy 4.13 for the interpolation, with our own scripts for the force constants and sums", "known_error": "In our tests of r²SCAN on insulators without moments, the highest optical frequency at Γ, without any longitudinal shift, was typically 1.3% from the measured one (91 crystals) and the entropy at 298 K 1.2% (62), with nine in ten within about 6 and 4%, but one soft polar mode was 30% too low."}, "notes": ["The force constants are from frozen waves at 6 distinct wavevectors, on a superlattice that is at least 14 Å across.", "The LO–TO splitting is from Born charges and ε∞ found by perturbation theory with r²SCAN.", "The optical frequencies at Γ are without the shift of the longitudinal modes.", "The sums over the modes are given whether or not the crystal survives to each temperature, and leave out anharmonicity and thermal expansion.", "An instability between the calculated wavevectors could be missed, as could a weak one to a uniform strain.", "The Debye temperature is that of a Debye spectrum with the same mean frequency, and can lie far from the usual one, which rests on the sound waves.", "The dispersion's lines are in the reciprocal axes of the conventional cell, and run from Γ up to the wave that doubles the primitive cell. A point with * is interpolated, which is least sure for the lowest branches, and can make a real mode imaginary. At ζ = 0 the longitudinal modes have their shift for that direction.", "Wavevectors q are in the reciprocal axes of the conventional cell.", "The values leave out spin–orbit coupling.", "The remaining notes are on the crystal's structure and ground state.", "The gap in r²SCAN+rVV10 is typically 20 to 30% too narrow, by our tests."], "values": {"has_imaginary_modes": false, "highest_frequency_cm-1": 412, "optical_frequencies_at_gamma_cm-1": [21, 37, 43, 43, 44, 49, 55, 57, 63, 64, 69, 74, 79, 81, 86, 107, 111, 127, 128, 133, 133, 142, 157, 167, 176, 261, 291, 311, 331, 364, 379, 388, 389], "highest_longitudinal_frequency_at_gamma_cm-1": 412, "frequencies_at_zone_boundary_cm-1": {"q = (0, 0, 1/2)": [14, 20, 23, 24, 36, 39, 44, 50, 51, 54, 59, 65, 66, 69, 70, 73, 78, 84, 110, 112, 128, 129, 132, 138, 139, 165, 172, 181, 261, 311, 312, 332, 372, 380, 389, 393], "q = (1, 0, 1/2)": [17, 25, 27, 34, 38, 41, 46, 47, 47, 55, 56, 63, 64, 70, 72, 79, 79, 85, 105, 111, 128, 129, 133, 133, 141, 159, 175, 176, 261, 290, 311, 332, 364, 380, 393, 405], "q = (1, 0, 0)": [21, 26, 30, 32, 37, 37, 40, 44, 45, 49, 59, 65, 66, 69, 74, 78, 80, 83, 108, 112, 128, 129, 129, 138, 140, 164, 173, 175, 261, 300, 311, 332, 364, 383, 392, 398], "q = (1/2, 1/2, 1/2)": [21, 34, 36, 40, 46, 49, 49, 53, 54, 56, 59, 63, 64, 67, 69, 80, 81, 83, 107, 117, 125, 134, 137, 141, 143, 162, 171, 174, 265, 291, 327, 329, 364, 376, 389, 395], "q = (1/2, 1/2, 0)": [31, 33, 34, 37, 39, 48, 50, 52, 55, 57, 58, 62, 64, 70, 72, 75, 80, 88, 107, 117, 128, 134, 137, 139, 143, 166, 170, 173, 265, 292, 327, 330, 365, 376, 390, 391]}, "dispersion_cm-1": {"(ζ, 0, 0)": {"ζ = 0": [0, 0, 0, 21, 37, 43, 43, 48, 49, 55, 57, 63, 65, 69, 74, 79, 84, 86, 109, 111, 127, 128, 133, 133, 142, 166, 176, 177, 261, 307, 311, 331, 369, 379, 388, 400], "ζ = 1/2*": [13, 21, 28, 29, 36, 39, 41, 42, 47, 55, 59, 62, 68, 70, 73, 76, 79, 88, 107, 111, 128, 130, 131, 136, 139, 167, 170, 179, 261, 305, 311, 332, 366, 381, 390, 399], "ζ = 1": [21, 26, 30, 32, 37, 37, 40, 44, 45, 49, 59, 65, 66, 69, 74, 78, 80, 83, 108, 112, 128, 129, 129, 138, 140, 164, 173, 175, 261, 300, 311, 332, 364, 383, 392, 398]}, "(0, ζ, 0)": {"ζ = 0": [0, 0, 0, 21, 37, 43, 44, 44, 49, 55, 57, 63, 64, 74, 79, 80, 81, 86, 107, 111, 127, 128, 133, 142, 152, 157, 167, 176, 261, 291, 326, 331, 363, 379, 388, 389], "ζ = 1/2*": [20, 27, 37, 39, 43, 48, 49, 52, 55, 57, 60, 62, 63, 65, 75, 78, 84, 86, 107, 116, 127, 133, 135, 140, 149, 162, 170, 173, 265, 291, 326, 332, 363, 378, 390, 390], "ζ = 1": [21, 26, 30, 32, 37, 37, 40, 44, 45, 49, 59, 65, 66, 69, 74, 78, 80, 83, 108, 112, 128, 129, 129, 138, 140, 164, 173, 175, 261, 300, 311, 332, 364, 383, 392, 398]}, "(0, 0, ζ)": {"ζ = 0": [0, 0, 0, 21, 37, 43, 43, 44, 49, 56, 57, 63, 64, 69, 74, 79, 86, 86, 107, 111, 127, 128, 133, 133, 142, 166, 176, 180, 261, 311, 312, 331, 373, 379, 388, 394], "ζ = 1/4*": [8, 15, 22, 31, 35, 38, 40, 44, 51, 52, 57, 64, 67, 70, 73, 78, 79, 86, 108, 111, 128, 130, 130, 137, 140, 165, 173, 181, 261, 311, 312, 331, 373, 380, 388, 394], "ζ = 1/2": [14, 20, 23, 24, 36, 39, 44, 50, 51, 54, 59, 65, 66, 69, 70, 73, 78, 84, 110, 112, 128, 129, 132, 138, 139, 165, 172, 181, 261, 311, 312, 332, 372, 380, 389, 393]}}, "density_of_states": {"bin_width_cm-1": 25, "percent_of_modes": [3, 19, 20, 8, 6, 14, 7, 2, 0, 0, 3, 2, 3, 3, 3, 8, 1]}, "mean_frequency_cm-1": 142, "mean_frequency_by_element_cm-1": {"Cs": 53, "Sn": 146, "S": 200}, "debye_temperature_of_the_mean_frequency_K": 272, "widest_gap_cm-1": 79, "branch_groups": [{"branches": 18, "range_cm-1": [0, 88], "kinetic_energy_percent": {"Cs": 65, "S": 18, "Sn": 17}}, {"branches": 2, "range_cm-1": [105, 117], "kinetic_energy_percent": {"S": 86}}, {"branches": 8, "range_cm-1": [125, 182], "kinetic_energy_percent": {"S": 79, "Sn": 18}}, {"branches": 1, "range_cm-1": [261, 266], "kinetic_energy_percent": {"S": 89, "Sn": 11}}, {"branches": 3, "range_cm-1": [290, 332], "kinetic_energy_percent": {"S": 84, "Sn": 16}}, {"branches": 4, "range_cm-1": [363, 412], "kinetic_energy_percent": {"S": 81, "Sn": 19}}], "zero_point_energy_meV_per_atom": 26.4, "vibrational_free_energy_meV_per_atom": {"50 K": 24, "100 K": 16, "200 K": -13, "298 K": -52, "600 K": -218, "1000 K": -496}, "vibrational_entropy_J_per_K_mol_atoms": {"50 K": 9.9, "100 K": 20.4, "200 K": 34.3, "298 K": 43.5, "600 K": 60.3, "1000 K": 73.0}, "isochoric_heat_capacity_J_per_K_mol_atoms": {"50 K": 12.3, "100 K": 17.8, "200 K": 22.1, "298 K": 23.5, "600 K": 24.6, "1000 K": 24.8}, "isochoric_specific_heat_at_298_K_J_per_g_K": 0.293, "mean_on_site_force_constant_N_per_m": {"Cs": 26, "Sn": 246, "S": 101}, "rms_displacement_along_one_axis_at_298_K_Å": {"Cs": 0.182, "Sn": 0.143, "S": 0.177}, "rms_displacement_along_one_axis_at_0_K_Å": {"Cs": 0.053, "Sn": 0.043, "S": 0.066}, "rms_displacement_by_axis_at_298_K_Å": {"Cs": {"a": 0.193, "b": 0.187, "c": 0.173}, "Sn": {"a": 0.152, "b": 0.148, "c": 0.134}, "S": {"a": 0.194, "b": 0.182, "c": 0.167}}}, "structure": {"cell": {"a": 14.172, "b": 7.244, "c": 10.157, "beta": 124.76}, "sites": [["Cs", "4i", 0.0808, 0, 0.3609], ["Cs", "4i", 0.307, 0, 0.1848], ["Sn", "4i", 0.3787, 0, 0.811], ["S", "4g", 0, 0.25, 0], ["S", "4i", 0.1995, 0, 0.7726], ["S", "4i", 0.3862, 0, 0.5869]], "relaxed_in": "r²SCAN+rVV10", "starting_structure": "a calculated one, made by putting other elements into a structure from the Materials Project or the Crystallography Open Database and relaxing it with the learned potential PET-OMat"}, "ground_state": {"method": "r²SCAN+rVV10", "program": "dft", "energy_above_hull_meV_per_atom": 0, "magnetic_order": "none"}, "notes_on_the_results": {"notes": ["The zone's boundary is listed only where a wave doubles the cell. The softest mode there has 57% of its kinetic energy on Cs, 30% on S and 12% on Sn, and moves the atoms mostly along b. S moves furthest."]}, "run_times": {"this_property": ["r²SCAN+rVV10 single point (12 atoms, 48 k-points): 22 s on 4 vCPUs (Intel Xeon).", "r²SCAN+rVV10 single point, 96 runs: from 7 s (12 atoms, 48 k-points) to 79 s (24 atoms, 24 k-points) on 16 vCPUs (Intel Xeon), summing to 33 min.", "r²SCAN DFPT permittivity and Born charges with their ground state (12 atoms, 45 k-points, further k-points of its own for the field's response): 25 s on 16 vCPUs (Intel Xeon).", "phonopy, phonon spectrum and thermal properties from given force constants (12 atoms): 3 s on 4 vCPUs (AMD EPYC).", "phonopy, phonon density of states from given force constants (12 atoms): 2 s on 4 vCPUs (AMD EPYC).", "phonopy, phonon dispersion from given force constants (12 atoms): 2 s on 4 vCPUs (AMD EPYC).", "Together these used 8.8 vCPU-hours."]}}